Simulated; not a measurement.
{"conductor": "NiSi (MnP type)", "space_group": "Pnma (62)", "shape": "a free-standing (100) film with both faces ending in Si that, as cut, lies 0.87 Å above the next layer, of Ni", "atoms_in_the_bare_cut's_repeat": "Ni6Si6", "nominal_thickness_nm_at_r²SCAN's_lattice": 0.77, "series": ["The (100) films of NiSi (MnP type) with both faces ending in Si that, as cut, lies 0.87 Å above the next layer, of Ni", "Conductors' bare films of about 0.7 nm in thickness"], "about": "The ballistic conductance counts the channels that are open along the current, with the atoms at rest. It's the most that this perfect periodic structure could pass, with ideal contacts, and isn't a resistivity: a real line conducts far less once it's longer than a mean free path, and roughness can scatter its surface's states most.", "method": "Plane-wave PAW DFT in VASP, in r²SCAN, PBEsol and RPBE, at 450 eV, with the datasets Si and Ni, about 15 Å of vacuum and no dipole correction. The structure is r²SCAN's, and in PBEsol and RPBE it's scaled evenly to that method's own bulk volume, without being relaxed again. The self-consistent run, which gives the work function, has a Gaussian smearing of 0.06 eV, and k-points that span 60 Å or more. In its fixed potential we took the bands and their slopes at 1070 k-points in r²SCAN, on a mesh that is 3 times as fine near the Fermi level. Our own script then continued each level linearly across its cell of that mesh, found the chemical potential at 300 K, and averaged the number of open channels over the electrons' energies. The bulk's values are calculated likewise, along the same direction. The nominal thickness is that of a layer that holds the conductor's atoms at the bulk's mean volume for an atom. The excess energy is at 0 K, over as much of the bulk crystal as its atoms make. 1 fΩ m² is 10⁻¹⁵ Ω m², and one quantum is 77.5 µS.", "structure_found_by": "It's a flat cut through the crystal. It keeps r²SCAN's bulk lattice along its plane, in the shortest repeat. PBEsol relaxed all its atoms, both as cut and from a shaken start with no symmetry. The shaken one ended no lower, to within 5 meV, so r²SCAN then relaxed the other. Longer repeats and other packings weren't searched, so it needn't be the lowest form, and a real film might reconstruct or break up. r²SCAN's relaxation has 0.1 eV of smearing, and k-points that span 40 Å or more. With those it also tried a start with parallel moments and one with mixed signs. No moment of 0.1 μB stayed that lowers the cell by 3 meV, so the final runs start with no spin.", "tests": "Our sums gave free electrons' exact conductance within 1% in one, two and three dimensions, but they can miscount at a node or a small gap, usually upwards, unless the mesh there is very fine. Several metals' bulk conductances are within about 1% of those that a second code, our DFT code, gave by another method, and CoSi's and CuAl2's within 3%. A finer mesh moved most tested bulks' by at most about 1%. In seven films, of Cu, Ru, Mo, NiAl, MoP, CoSi and NbAs, a cutoff of 600 eV, 5 Å more vacuum, denser k-points or a finer mesh for the bands moved r²SCAN's conductance by at most 1.1%, its excess energy by 0.4% and its work function by 0.03 eV (0.7%). ", "lab_check": "The conductance hasn't been checked against measurements. The work functions missed our check, on 24 clean faces of ten elements, in films of 1.5 nm or more, against Derry, Kern and Worth's recommended values (as arXiv:1902.07811 quotes them). On average r²SCAN's were 0.28 eV (5.9%) off, PBEsol's 0.20 eV (4.2%) and RPBE's 0.41 eV (8.7%), mostly too low, where our mark was 5%. Their changes between faces were 38 to 43% off, against a mark of 35%, though about 89% had the right sign.", "results": {"r²SCAN": {"ballistic_conductance_along": {"[010]": {"in_quanta_of_2e2_over_h_per_nm_of_width": 6.44, "per_area_of_the_cross_section_per_fOhm_m2": 0.65, "the_bulk's_per_fOhm_m2": 0.566, "over_the_bulk's": 1.15, "quanta_with_the_chemical_potential_shifted_by_eV": {"-0.2": 7.63, "-0.1": 6.82, "+0.1": 6.07, "+0.2": 5.74}, "conductivity_over_the_bulk's_if_all_states_had_one_lifetime": 0.789}, "[001]": {"in_quanta_of_2e2_over_h_per_nm_of_width": 3.95, "per_area_of_the_cross_section_per_fOhm_m2": 0.399, "the_bulk's_per_fOhm_m2": 0.502, "over_the_bulk's": 0.794, "quanta_with_the_chemical_potential_shifted_by_eV": {"-0.2": 5.18, "-0.1": 4.41, "+0.1": 3.89, "+0.2": 4.25}, "conductivity_over_the_bulk's_if_all_states_had_one_lifetime": 0.308}}, "density_of_states_at_the_chemical_potential_per_eV_and_atom_of_the_conductor": 0.436, "the_bulk's_density_of_states": 0.248, "work_function_eV": 4.9, "excess_energy_eV_per_atom": 0.449, "excess_energy_per_nominal_surface_J_m2": 2.32}, "PBEsol": {"lengths_scaled_by": 0.9976, "ballistic_conductance_along": {"[010]": {"in_quanta_of_2e2_over_h_per_nm_of_width": 6.51, "per_area_of_the_cross_section_per_fOhm_m2": 0.659, "the_bulk's_per_fOhm_m2": 0.577, "over_the_bulk's": 1.14, "quanta_with_the_chemical_potential_shifted_by_eV": {"-0.2": 7.86, "-0.1": 7.04, "+0.1": 6.16, "+0.2": 5.8}, "conductivity_over_the_bulk's_if_all_states_had_one_lifetime": 0.775}, "[001]": {"in_quanta_of_2e2_over_h_per_nm_of_width": 4.02, "per_area_of_the_cross_section_per_fOhm_m2": 0.407, "the_bulk's_per_fOhm_m2": 0.511, "over_the_bulk's": 0.796, "quanta_with_the_chemical_potential_shifted_by_eV": {"-0.2": 5.22, "-0.1": 4.83, "+0.1": 3.94, "+0.2": 4.44}, "conductivity_over_the_bulk's_if_all_states_had_one_lifetime": 0.295}}, "density_of_states_at_the_chemical_potential_per_eV_and_atom_of_the_conductor": 0.477, "the_bulk's_density_of_states": 0.258, "work_function_eV": 4.87, "excess_energy_eV_per_atom": 0.467, "excess_energy_per_nominal_surface_J_m2": 2.42}, "RPBE": {"lengths_scaled_by": 1.0158, "ballistic_conductance_along": {"[010]": {"in_quanta_of_2e2_over_h_per_nm_of_width": 6.33, "per_area_of_the_cross_section_per_fOhm_m2": 0.629, "the_bulk's_per_fOhm_m2": 0.563, "over_the_bulk's": 1.12, "quanta_with_the_chemical_potential_shifted_by_eV": {"-0.2": 7.89, "-0.1": 6.99, "+0.1": 5.93, "+0.2": 5.55}, "conductivity_over_the_bulk's_if_all_states_had_one_lifetime": 0.738}, "[001]": {"in_quanta_of_2e2_over_h_per_nm_of_width": 3.8, "per_area_of_the_cross_section_per_fOhm_m2": 0.377, "the_bulk's_per_fOhm_m2": 0.49, "over_the_bulk's": 0.77, "quanta_with_the_chemical_potential_shifted_by_eV": {"-0.2": 4.95, "-0.1": 4.74, "+0.1": 3.58, "+0.2": 4.15}, "conductivity_over_the_bulk's_if_all_states_had_one_lifetime": 0.282}}, "density_of_states_at_the_chemical_potential_per_eV_and_atom_of_the_conductor": 0.509, "the_bulk's_density_of_states": 0.276, "work_function_eV": 4.72, "excess_energy_eV_per_atom": 0.372, "excess_energy_per_nominal_surface_J_m2": 1.87}}, "agreement_on_the_conductance_per_area": {"[010]": {"range_across_methods_as_percent_of_their_mean": 5, "it_is": "above the bulk's in every method"}, "[001]": {"range_across_methods_as_percent_of_their_mean": 8, "it_is": "below the bulk's in every method"}}, "inside_the_film": {"about": "In r²SCAN. The shares of the conductance along [010] weigh each state by its projections on the atoms' spheres, which favour d orbitals.", "layers": 12, "spacings_of_the_top_layers_in_the_bulk_and_here_A": [[0.876, 0.77], [0.08, 0.104], [0.876, 0.767]], "percent_of_the_conductance_by_layer_from_the_top": [["Si", 5.0], ["Ni", 14.9], ["Ni", 13.6], ["Si", 2.8], ["Si", 2.7], ["Ni", 11.0], ["Ni", 11.0], ["Si", 2.7], ["Si", 2.8], ["Ni", 13.6], ["Ni", 14.9], ["Si", 5.0]]}, "structure_in_r²SCAN": {"repeat_A": [[3.3378, 0.0, 0.0], [0.0, 5.5713, 0.0]], "currents'_directions": {"[010]": [1.0, 0.0, 0.0], "[001]": [0.0, 1.0, 0.0]}, "atoms_A": [["Si", 2.503, 5.066, 7.586], ["Ni", 2.503, 1.686, 8.356], ["Ni", 0.834, 3.798, 8.459], ["Si", 0.834, 0.507, 9.227], ["Si", 2.503, 3.21, 10.031], ["Ni", 2.503, 1.022, 10.947], ["Ni", 0.834, 4.55, 10.953], ["Si", 0.834, 2.361, 11.869], ["Si", 2.503, 5.065, 12.673], ["Ni", 2.503, 1.773, 13.441], ["Ni", 0.834, 3.886, 13.544], ["Si", 0.834, 0.506, 14.314]]}, "run_times": ["r²SCAN relaxation of a bulk crystal, in VASP, 2 runs (8 atoms): 88 to 351 s each on 16 vCPUs (AMD EPYC).", "r²SCAN bands of a bulk crystal, in VASP (8 atoms): 718 s on 32 vCPUs (AMD EPYC).", "PBEsol relaxation of a bulk crystal, in VASP, which ended unfinished (8 atoms): 273 s on 16 vCPUs (AMD EPYC).", "PBEsol relaxation of a bulk crystal, in VASP (8 atoms): 122 s on 16 vCPUs (AMD EPYC).", "PBEsol bands of a bulk crystal, in VASP (8 atoms): 364 s on 32 vCPUs (AMD EPYC).", "RPBE relaxation of a bulk crystal, in VASP, which ended unfinished (8 atoms): 314 s on 16 vCPUs (AMD EPYC).", "RPBE relaxation of a bulk crystal, in VASP (8 atoms): 87 s on 16 vCPUs (AMD EPYC).", "RPBE bands of a bulk crystal, in VASP (8 atoms): 421 s on 32 vCPUs (AMD EPYC).", "PBEsol relaxation of a film, in VASP, 2 runs (12 atoms): 148 to 412 s each on 16 vCPUs (AMD EPYC).", "r²SCAN relaxation of a film, in VASP (12 atoms): 531 s on 16 vCPUs (AMD EPYC).", "r²SCAN single point of a film, in VASP, 2 runs (12 atoms): 583 to 827 s each on 16 vCPUs (AMD EPYC, Intel Xeon).", "r²SCAN bands of a film, in VASP (12 atoms): 5,730 s on 16 vCPUs (AMD EPYC).", "r²SCAN single point of a bulk crystal, in VASP (8 atoms): 217 s on 16 vCPUs (Intel Xeon).", "PBEsol bands of a film, in VASP (12 atoms): 3,205 s on 16 vCPUs (AMD EPYC).", "PBEsol single point of a bulk crystal, in VASP (8 atoms): 86 s on 16 vCPUs (Intel Xeon).", "RPBE bands of a film, in VASP (12 atoms): 2,053 s on 16 vCPUs (Intel Xeon).", "RPBE single point of a bulk crystal, in VASP (8 atoms): 93 s on 16 vCPUs (Intel Xeon)."]}